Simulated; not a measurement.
{"series": "Thermal ALD from Ni(tmeda)Cl2 and Al(CH3CH(CH2)CH3)3", "what_changes": "the film or its face", "about": "These values are gathered from the members' own records, and the series may have further members that aren't given here. A pair of members is compared in the methods that have both. The methods disagree on it if two put it in opposite orders, each by more than any stated margin, and it's otherwise too close to tell if one is within that margin. Signs are counted likewise. A percentage is null where the mean size is within the margin. Agreement between methods doesn't show that they're right.", "quantities": [{"quantity": "the lowest temperature at which one dose of the precursor by itself leaves a C atom a nm² in broken ligands, in K", "methods_and_checks": ["Our own mean-field simulations of thermal ALD on one face of the film, every 25 °C from 50 to 650 °C, with rate constants from plane-wave DFT: rev-vdW-DF2's structures and vibrations, and each functional's single points. Doses are 10 Pa of the precursor for 2 s and 100 Pa of each co-reactant for 10 s. optB88-vdW is close kin to rev-vdW-DF2, and RPBE has no dispersion, which can give a molecule a false barrier to landing. The model has only the film's own surface and buries free carbon only where a quantity says so, so it can miss the decomposition that ends a real window. It assumes that by-products never return, so that an uphill cycle can run, that a dose of Si or B limits itself, and that just one layer of a compound film can react in a cycle, and mixes freely. It also assumes that H and a co-reactant's own species don't crowd the precursor's, though in DFT's layers they do. Many windows rest on that, so a note gives rev-vdW-DF2's value with shared crowding where it differs. Each cycle has its own list of steps, whose choice can change a carbon-bearing precursor's growth hundreds of times, and decide whether there is any. A full layer can jam, since a step's products need their whole size in it, which can give a false lack of growth. Growth can be very sensitive to those sizes: making one residue 7% smaller cut one cycle's a hundredfold, and giving fragments that differ only in H their own sizes, in place of one, moved some onsets by over 200 K, in several functionals alike. Growth counts as the film's where it's near its composition, the precursor doesn't go on depositing with its residues, and no one foreign solid stays favoured, with over one atom a nm² of its foreign elements on the face, through all the doses (in unlimited growth, the precursor's) of the last cycle, or of most of the last ones where they swing. One usually is after some dose, so a real film may be impure. Growth doesn't count as self-limited where a longer dose of the precursor, or of a co-reactant with Al or Zn, was found to raise the deposit steeply, to several layers. All four functionals put every checked deposition from a halide, a carbonyl or RuO4 too far uphill, by about half of its enthalpy's mean size, so a lack of growth, or etching, may be false even where they agree. This model missed our pass mark against published processes (70% of each outcome right, and temperatures within 50 K, better than guessing their median and 75% in order). So did an earlier version, whose cases guided its changes. It ran at its own doses, on flat faces, and is fitted to no case, but wasn't built blind to any. Growth counted, self-limited or not, at any temperature that the paper tried, unless one foreign solid stayed favoured. The figures are rev-vdW-DF2's. Its new cases are too few for a pass. Of 6 processes that grew the metal, it grew it in 3, but all of those are just old cases with one more dose. In 6 that grew an oxide or a nitride, it grew no metal, but nothing else either. For 7 precursors, its temperatures of decomposition were a mean 219 K from the published ones (42% of the absolute temperature; +162 K with its sign), or 120 K (23%; +40 K) if their carbon can become graphite, against 85 K for guessing their median. Many of the published ones are only upper bounds, and one is disputed. On the old cases, which are no test of the changes, it grew the metal in 19 of the 24 that did (RPBE in 4, and rev-vdW-DF2 in 2 if every adsorbate crowds every other), and wrongly in 3 of the 11 that didn't. It was off by 78 K (16%; +58 K) in 18 lowest reported temperatures of growth, against 47 K for guessing, and by 267 K (50%; +255 K) in 8 of decomposition, or 126 K (24%; +37 K) with graphite, against 86 K. Temperatures outside 50 to 650 °C count as those ends, and without graphite 9 of the 15 precursors didn't decompose below 650 °C. Most of the processes that grew the metal burn the ligands of Ru, Rh or Ir, and none confirms the model's growth from a chloride, or of a silicide or an aluminide. The model also missed our pass mark on published processes for Co, Cu, Ni, Pt, W and four nitrides, with no silicide or aluminide among them. They were listed beforehand, but the model was then changed after runs on closely related cycles, and a few weren't calculated. In rev-vdW-DF2 it grew the metal in 13 of 15 that did (7 if every adsorbate crowds every other, and 4 in RPBE), though two of those were only a Cu precursor's own decomposition. The count stayed at 13 until more of nitrogen's steps were added, which made it 14, but that came after these results had been seen, so the gain is no test. It grew the metal in just 2 of 12 more that had been set aside as poorer tests. It grew a conducting nitride in 2 of 10 that did, and only from 450 °C. Of 28 that gave an oxide, another nitride or nothing, it wrongly grew the conductor in 11 (4 with that crowding), and nothing in 14. With O₂ or O₃ as the only co-reactant, all 12 processes of Co, Cu, Ni and W really gave oxides, but it gave the metal in 7. It was off by a mean 122 K (23% of the absolute temperature; +89 K with its sign) in 11 lowest reported temperatures of growth, most of all on the nitrides, against 79 K for guessing their median. In 11 temperatures of decomposition, many only bounds and none on Cu or Ni, it was off by 264 K (51%; +264 K), or 135 K (26%; +84 K) with graphite, against 66 K. Those figures count as 650 °C the 2 that didn't grow below that, and the 7 that didn't decompose (1 with graphite)."], "members": [{"member": "NiAl(100)", "note": "None up to 923 K in RPBE. Perhaps lower in rev-vdW-DF2 and r²SCAN+rVV10. Any metal from the precursor by itself grows at this compound face's rates, though it would soon cover the face, so such growth may be false. As the precursor lands, a ligand already lets go of much of its hold on the metal, so its binding includes that, and its first barriers aren't those of the whole molecule. Whether a search finds such a form is partly chance, and can make similar precursors' binding differ by over 2 eV. The precursor's carbon has no sink in the model's main runs, so any that stays shuts the face, and limits the growth by assumption. A lack of deposition by the precursor alone, or a window's upper end, is therefore no sign that it's stable. In the other limit, if its carbon can also become graphite with no barrier, which may be too easy, the precursor alone first goes on depositing at 350 °C in rev-vdW-DF2. Only bare C atoms and chains become graphite, so any other fragments can jam the face, and delay that by over 100 K. Each functional takes free Ni(tmeda)Cl2 at its own lowest spin, with 0 unpaired electrons in rev-vdW-DF2, but 2 in r²SCAN+rVV10 and 2 in RPBE. On the face they all began from rev-vdW-DF2's spin, so one that favours another may bind it too weakly, by up to several tenths of an eV. Near or below the simulated amounts of C*, DFT's layers rebuild the face or react, so their saturation is unsure, and a real face may go on reacting.", "rev-vdW-DF2": 323.0, "r²SCAN+rVV10": 323.0, "optB88-vdW": 348.0}, {"member": "NiAl(110)", "note": "With shared crowding, 598 K. The precursor's carbon has no sink in the model's main runs, so any that stays shuts the face, and limits the growth by assumption. A lack of deposition by the precursor alone, or a window's upper end, is therefore no sign that it's stable. In the other limit, if its carbon can also become graphite with no barrier, which may be too easy, the precursor alone first goes on depositing at 425 °C in rev-vdW-DF2. Only bare C atoms and chains become graphite, so any other fragments can jam the face, and delay that by over 100 K. Each functional takes free Ni(tmeda)Cl2 at its own lowest spin, with 0 unpaired electrons in rev-vdW-DF2, but 2 in r²SCAN+rVV10 and 2 in RPBE. On the face they all began from rev-vdW-DF2's spin, so one that favours another may bind it too weakly, by up to several tenths of an eV.", "rev-vdW-DF2": 448.0, "r²SCAN+rVV10": 348.0, "optB88-vdW": 648.0, "RPBE": 898.0}, {"member": "Ni₂Al₃(10-11)", "note": "None up to 923 K in rev-vdW-DF2, r²SCAN+rVV10, optB88-vdW and RPBE. As the precursor lands, a ligand already lets go of much of its hold on the metal, so its binding includes that, and its first barriers aren't those of the whole molecule. Whether a search finds such a form is partly chance, and can make similar precursors' binding differ by over 2 eV. The precursor's carbon has no sink in the model's main runs, so any that stays shuts the face, and limits the growth by assumption. A lack of deposition by the precursor alone, or a window's upper end, is therefore no sign that it's stable. In the other limit, if its carbon can also become graphite with no barrier, which may be too easy, the precursor alone still stops up to 650 °C in rev-vdW-DF2. Other residues, or fragments that don't reach bare C, can still shut the face, so that is no sign of stability either. Each functional takes free Ni(tmeda)Cl2 at its own lowest spin, with 0 unpaired electrons in rev-vdW-DF2, but 2 in r²SCAN+rVV10 and 2 in RPBE. On the face they all began from rev-vdW-DF2's spin, so one that favours another may bind it too weakly, by up to several tenths of an eV. Near or below the simulated amounts of C*, DFT's layers rebuild the face or react, so their saturation is unsure, and a real face may go on reacting."}], "agreement": {"margin": 25.0, "all methods but RPBE": {"on_each_member's_sign": {"agree": 2, "disagree": 0}, "on_each_pair's_order": {"agree": 0, "disagree": 0, "too_close_to_tell": 1}}, "all methods": {"on_each_member's_sign": {"agree": 2, "disagree": 0}, "on_each_pair's_order": {"agree": 0, "disagree": 0, "too_close_to_tell": 1}}, "r²SCAN+rVV10 against rev-vdW-DF2": {"on_each_member's_sign": {"agree": 2, "disagree": 0}, "on_each_pair's_order": {"agree": 0, "disagree": 0, "too_close_to_tell": 1}, "mean_difference": -50.0, "mean_absolute_difference_as_percent_of_the_mean_size": 13.0, "mean_absolute_difference_in_changes_between_members_as_percent_of_their_mean_size": 80.0}, "optB88-vdW against rev-vdW-DF2": {"on_each_member's_sign": {"agree": 2, "disagree": 0}, "on_each_pair's_order": {"agree": 1, "disagree": 0}, "mean_difference": 112.0, "mean_absolute_difference_as_percent_of_the_mean_size": 29.2, "mean_absolute_difference_in_changes_between_members_as_percent_of_their_mean_size": 140.0}}}, {"quantity": "the lowest temperature at which the precursor by itself goes on depositing if its carbon can also become graphite with no barrier, in K", "methods_and_checks": ["Our own mean-field simulations of thermal ALD on one face of the film, every 25 °C from 50 to 650 °C, with rate constants from plane-wave DFT: rev-vdW-DF2's structures and vibrations, and each functional's single points. Doses are 10 Pa of the precursor for 2 s and 100 Pa of each co-reactant for 10 s. optB88-vdW is close kin to rev-vdW-DF2, and RPBE has no dispersion, which can give a molecule a false barrier to landing. The model has only the film's own surface and buries free carbon only where a quantity says so, so it can miss the decomposition that ends a real window. It assumes that by-products never return, so that an uphill cycle can run, that a dose of Si or B limits itself, and that just one layer of a compound film can react in a cycle, and mixes freely. It also assumes that H and a co-reactant's own species don't crowd the precursor's, though in DFT's layers they do. Many windows rest on that, so a note gives rev-vdW-DF2's value with shared crowding where it differs. Each cycle has its own list of steps, whose choice can change a carbon-bearing precursor's growth hundreds of times, and decide whether there is any. A full layer can jam, since a step's products need their whole size in it, which can give a false lack of growth. Growth can be very sensitive to those sizes: making one residue 7% smaller cut one cycle's a hundredfold, and giving fragments that differ only in H their own sizes, in place of one, moved some onsets by over 200 K, in several functionals alike. Growth counts as the film's where it's near its composition, the precursor doesn't go on depositing with its residues, and no one foreign solid stays favoured, with over one atom a nm² of its foreign elements on the face, through all the doses (in unlimited growth, the precursor's) of the last cycle, or of most of the last ones where they swing. One usually is after some dose, so a real film may be impure. Growth doesn't count as self-limited where a longer dose of the precursor, or of a co-reactant with Al or Zn, was found to raise the deposit steeply, to several layers. All four functionals put every checked deposition from a halide, a carbonyl or RuO4 too far uphill, by about half of its enthalpy's mean size, so a lack of growth, or etching, may be false even where they agree. This model missed our pass mark against published processes (70% of each outcome right, and temperatures within 50 K, better than guessing their median and 75% in order). So did an earlier version, whose cases guided its changes. It ran at its own doses, on flat faces, and is fitted to no case, but wasn't built blind to any. Growth counted, self-limited or not, at any temperature that the paper tried, unless one foreign solid stayed favoured. The figures are rev-vdW-DF2's. Its new cases are too few for a pass. Of 6 processes that grew the metal, it grew it in 3, but all of those are just old cases with one more dose. In 6 that grew an oxide or a nitride, it grew no metal, but nothing else either. For 7 precursors, its temperatures of decomposition were a mean 219 K from the published ones (42% of the absolute temperature; +162 K with its sign), or 120 K (23%; +40 K) if their carbon can become graphite, against 85 K for guessing their median. Many of the published ones are only upper bounds, and one is disputed. On the old cases, which are no test of the changes, it grew the metal in 19 of the 24 that did (RPBE in 4, and rev-vdW-DF2 in 2 if every adsorbate crowds every other), and wrongly in 3 of the 11 that didn't. It was off by 78 K (16%; +58 K) in 18 lowest reported temperatures of growth, against 47 K for guessing, and by 267 K (50%; +255 K) in 8 of decomposition, or 126 K (24%; +37 K) with graphite, against 86 K. Temperatures outside 50 to 650 °C count as those ends, and without graphite 9 of the 15 precursors didn't decompose below 650 °C. Most of the processes that grew the metal burn the ligands of Ru, Rh or Ir, and none confirms the model's growth from a chloride, or of a silicide or an aluminide. The model also missed our pass mark on published processes for Co, Cu, Ni, Pt, W and four nitrides, with no silicide or aluminide among them. They were listed beforehand, but the model was then changed after runs on closely related cycles, and a few weren't calculated. In rev-vdW-DF2 it grew the metal in 13 of 15 that did (7 if every adsorbate crowds every other, and 4 in RPBE), though two of those were only a Cu precursor's own decomposition. The count stayed at 13 until more of nitrogen's steps were added, which made it 14, but that came after these results had been seen, so the gain is no test. It grew the metal in just 2 of 12 more that had been set aside as poorer tests. It grew a conducting nitride in 2 of 10 that did, and only from 450 °C. Of 28 that gave an oxide, another nitride or nothing, it wrongly grew the conductor in 11 (4 with that crowding), and nothing in 14. With O₂ or O₃ as the only co-reactant, all 12 processes of Co, Cu, Ni and W really gave oxides, but it gave the metal in 7. It was off by a mean 122 K (23% of the absolute temperature; +89 K with its sign) in 11 lowest reported temperatures of growth, most of all on the nitrides, against 79 K for guessing their median. In 11 temperatures of decomposition, many only bounds and none on Cu or Ni, it was off by 264 K (51%; +264 K), or 135 K (26%; +84 K) with graphite, against 66 K. Those figures count as 650 °C the 2 that didn't grow below that, and the 7 that didn't decompose (1 with graphite)."], "members": [{"member": "NiAl(100)", "note": "With shared crowding, 648 K. Any metal from the precursor by itself grows at this compound face's rates, though it would soon cover the face, so such growth may be false. As the precursor lands, a ligand already lets go of much of its hold on the metal, so its binding includes that, and its first barriers aren't those of the whole molecule. Whether a search finds such a form is partly chance, and can make similar precursors' binding differ by over 2 eV. The precursor's carbon has no sink in the model's main runs, so any that stays shuts the face, and limits the growth by assumption. A lack of deposition by the precursor alone, or a window's upper end, is therefore no sign that it's stable. In the other limit, if its carbon can also become graphite with no barrier, which may be too easy, the precursor alone first goes on depositing at 350 °C in rev-vdW-DF2. Only bare C atoms and chains become graphite, so any other fragments can jam the face, and delay that by over 100 K. Each functional takes free Ni(tmeda)Cl2 at its own lowest spin, with 0 unpaired electrons in rev-vdW-DF2, but 2 in r²SCAN+rVV10 and 2 in RPBE. On the face they all began from rev-vdW-DF2's spin, so one that favours another may bind it too weakly, by up to several tenths of an eV. Near or below the simulated amounts of C*, DFT's layers rebuild the face or react, so their saturation is unsure, and a real face may go on reacting.", "rev-vdW-DF2": 623.0, "r²SCAN+rVV10": 648.0, "optB88-vdW": 623.0, "RPBE": 848.0}, {"member": "NiAl(110)", "note": "With shared crowding, 723 K. The precursor's carbon has no sink in the model's main runs, so any that stays shuts the face, and limits the growth by assumption. A lack of deposition by the precursor alone, or a window's upper end, is therefore no sign that it's stable. In the other limit, if its carbon can also become graphite with no barrier, which may be too easy, the precursor alone first goes on depositing at 425 °C in rev-vdW-DF2. Only bare C atoms and chains become graphite, so any other fragments can jam the face, and delay that by over 100 K. Each functional takes free Ni(tmeda)Cl2 at its own lowest spin, with 0 unpaired electrons in rev-vdW-DF2, but 2 in r²SCAN+rVV10 and 2 in RPBE. On the face they all began from rev-vdW-DF2's spin, so one that favours another may bind it too weakly, by up to several tenths of an eV.", "rev-vdW-DF2": 698.0, "r²SCAN+rVV10": 773.0, "optB88-vdW": 698.0, "RPBE": 873.0}, {"member": "Ni₂Al₃(10-11)", "note": "No temperature can be given in rev-vdW-DF2, r²SCAN+rVV10, optB88-vdW and RPBE. As the precursor lands, a ligand already lets go of much of its hold on the metal, so its binding includes that, and its first barriers aren't those of the whole molecule. Whether a search finds such a form is partly chance, and can make similar precursors' binding differ by over 2 eV. The precursor's carbon has no sink in the model's main runs, so any that stays shuts the face, and limits the growth by assumption. A lack of deposition by the precursor alone, or a window's upper end, is therefore no sign that it's stable. In the other limit, if its carbon can also become graphite with no barrier, which may be too easy, the precursor alone still stops up to 650 °C in rev-vdW-DF2. Other residues, or fragments that don't reach bare C, can still shut the face, so that is no sign of stability either. Each functional takes free Ni(tmeda)Cl2 at its own lowest spin, with 0 unpaired electrons in rev-vdW-DF2, but 2 in r²SCAN+rVV10 and 2 in RPBE. On the face they all began from rev-vdW-DF2's spin, so one that favours another may bind it too weakly, by up to several tenths of an eV. Near or below the simulated amounts of C*, DFT's layers rebuild the face or react, so their saturation is unsure, and a real face may go on reacting."}], "agreement": {"margin": 25.0, "all methods but RPBE": {"on_each_member's_sign": {"agree": 2, "disagree": 0}, "on_each_pair's_order": {"agree": 1, "disagree": 0}}, "all methods": {"on_each_member's_sign": {"agree": 2, "disagree": 0}, "on_each_pair's_order": {"agree": 0, "disagree": 0, "too_close_to_tell": 1}}, "r²SCAN+rVV10 against rev-vdW-DF2": {"on_each_member's_sign": {"agree": 2, "disagree": 0}, "on_each_pair's_order": {"agree": 1, "disagree": 0}, "mean_difference": 50.0, "mean_absolute_difference_as_percent_of_the_mean_size": 7.6, "mean_absolute_difference_in_changes_between_members_as_percent_of_their_mean_size": 66.7}, "optB88-vdW against rev-vdW-DF2": {"on_each_member's_sign": {"agree": 2, "disagree": 0}, "on_each_pair's_order": {"agree": 1, "disagree": 0}, "mean_difference": 0.0, "mean_absolute_difference_as_percent_of_the_mean_size": 0.0, "mean_absolute_difference_in_changes_between_members_as_percent_of_their_mean_size": 0.0}, "RPBE against rev-vdW-DF2": {"on_each_member's_sign": {"agree": 2, "disagree": 0}, "on_each_pair's_order": {"agree": 0, "disagree": 0, "too_close_to_tell": 1}, "mean_difference": 200.0, "mean_absolute_difference_as_percent_of_the_mean_size": 30.3, "mean_absolute_difference_in_changes_between_members_as_percent_of_their_mean_size": 66.7}}}, {"quantity": "the width of the film's window of self-limited growth up to 400 °C, in K (25 for each temperature in it)", "methods_and_checks": ["Our own mean-field simulations of thermal ALD on one face of the film, every 25 °C from 50 to 650 °C, with rate constants from plane-wave DFT: rev-vdW-DF2's structures and vibrations, and each functional's single points. Doses are 10 Pa of the precursor for 2 s and 100 Pa of each co-reactant for 10 s. optB88-vdW is close kin to rev-vdW-DF2, and RPBE has no dispersion, which can give a molecule a false barrier to landing. The model has only the film's own surface and buries free carbon only where a quantity says so, so it can miss the decomposition that ends a real window. It assumes that by-products never return, so that an uphill cycle can run, that a dose of Si or B limits itself, and that just one layer of a compound film can react in a cycle, and mixes freely. It also assumes that H and a co-reactant's own species don't crowd the precursor's, though in DFT's layers they do. Many windows rest on that, so a note gives rev-vdW-DF2's value with shared crowding where it differs. Each cycle has its own list of steps, whose choice can change a carbon-bearing precursor's growth hundreds of times, and decide whether there is any. A full layer can jam, since a step's products need their whole size in it, which can give a false lack of growth. Growth can be very sensitive to those sizes: making one residue 7% smaller cut one cycle's a hundredfold, and giving fragments that differ only in H their own sizes, in place of one, moved some onsets by over 200 K, in several functionals alike. Growth counts as the film's where it's near its composition, the precursor doesn't go on depositing with its residues, and no one foreign solid stays favoured, with over one atom a nm² of its foreign elements on the face, through all the doses (in unlimited growth, the precursor's) of the last cycle, or of most of the last ones where they swing. One usually is after some dose, so a real film may be impure. Growth doesn't count as self-limited where a longer dose of the precursor, or of a co-reactant with Al or Zn, was found to raise the deposit steeply, to several layers. All four functionals put every checked deposition from a halide, a carbonyl or RuO4 too far uphill, by about half of its enthalpy's mean size, so a lack of growth, or etching, may be false even where they agree. This model missed our pass mark against published processes (70% of each outcome right, and temperatures within 50 K, better than guessing their median and 75% in order). So did an earlier version, whose cases guided its changes. It ran at its own doses, on flat faces, and is fitted to no case, but wasn't built blind to any. Growth counted, self-limited or not, at any temperature that the paper tried, unless one foreign solid stayed favoured. The figures are rev-vdW-DF2's. Its new cases are too few for a pass. Of 6 processes that grew the metal, it grew it in 3, but all of those are just old cases with one more dose. In 6 that grew an oxide or a nitride, it grew no metal, but nothing else either. For 7 precursors, its temperatures of decomposition were a mean 219 K from the published ones (42% of the absolute temperature; +162 K with its sign), or 120 K (23%; +40 K) if their carbon can become graphite, against 85 K for guessing their median. Many of the published ones are only upper bounds, and one is disputed. On the old cases, which are no test of the changes, it grew the metal in 19 of the 24 that did (RPBE in 4, and rev-vdW-DF2 in 2 if every adsorbate crowds every other), and wrongly in 3 of the 11 that didn't. It was off by 78 K (16%; +58 K) in 18 lowest reported temperatures of growth, against 47 K for guessing, and by 267 K (50%; +255 K) in 8 of decomposition, or 126 K (24%; +37 K) with graphite, against 86 K. Temperatures outside 50 to 650 °C count as those ends, and without graphite 9 of the 15 precursors didn't decompose below 650 °C. Most of the processes that grew the metal burn the ligands of Ru, Rh or Ir, and none confirms the model's growth from a chloride, or of a silicide or an aluminide. The model also missed our pass mark on published processes for Co, Cu, Ni, Pt, W and four nitrides, with no silicide or aluminide among them. They were listed beforehand, but the model was then changed after runs on closely related cycles, and a few weren't calculated. In rev-vdW-DF2 it grew the metal in 13 of 15 that did (7 if every adsorbate crowds every other, and 4 in RPBE), though two of those were only a Cu precursor's own decomposition. The count stayed at 13 until more of nitrogen's steps were added, which made it 14, but that came after these results had been seen, so the gain is no test. It grew the metal in just 2 of 12 more that had been set aside as poorer tests. It grew a conducting nitride in 2 of 10 that did, and only from 450 °C. Of 28 that gave an oxide, another nitride or nothing, it wrongly grew the conductor in 11 (4 with that crowding), and nothing in 14. With O₂ or O₃ as the only co-reactant, all 12 processes of Co, Cu, Ni and W really gave oxides, but it gave the metal in 7. It was off by a mean 122 K (23% of the absolute temperature; +89 K with its sign) in 11 lowest reported temperatures of growth, most of all on the nitrides, against 79 K for guessing their median. In 11 temperatures of decomposition, many only bounds and none on Cu or Ni, it was off by 264 K (51%; +264 K), or 135 K (26%; +84 K) with graphite, against 66 K. Those figures count as 650 °C the 2 that didn't grow below that, and the 7 that didn't decompose (1 with graphite)."], "members": [{"member": "NiAl(100)", "note": "Any metal from the precursor by itself grows at this compound face's rates, though it would soon cover the face, so such growth may be false. As the precursor lands, a ligand already lets go of much of its hold on the metal, so its binding includes that, and its first barriers aren't those of the whole molecule. Whether a search finds such a form is partly chance, and can make similar precursors' binding differ by over 2 eV. The precursor's carbon has no sink in the model's main runs, so any that stays shuts the face, and limits the growth by assumption. A lack of deposition by the precursor alone, or a window's upper end, is therefore no sign that it's stable. In the other limit, if its carbon can also become graphite with no barrier, which may be too easy, the precursor alone first goes on depositing at 350 °C in rev-vdW-DF2. Only bare C atoms and chains become graphite, so any other fragments can jam the face, and delay that by over 100 K. Each functional takes free Ni(tmeda)Cl2 at its own lowest spin, with 0 unpaired electrons in rev-vdW-DF2, but 2 in r²SCAN+rVV10 and 2 in RPBE. On the face they all began from rev-vdW-DF2's spin, so one that favours another may bind it too weakly, by up to several tenths of an eV. At 375 °C in rev-vdW-DF2; 400 °C in r²SCAN+rVV10; 400 °C in optB88-vdW the cycles don't settle, but swing, and their mean is given. Such swings need the model's uniform layer, and may not be real. In rev-vdW-DF2 at 400 °C a dose converts or removes nearly all of the main solid in the one layer within reach, so with a deeper reach it might go on. Near or below the simulated amounts of C*, DFT's layers rebuild the face or react, so their saturation is unsure, and a real face may go on reacting.", "rev-vdW-DF2": 0.0, "r²SCAN+rVV10": 0.0, "optB88-vdW": 0.0, "RPBE": 0.0}, {"member": "NiAl(110)", "note": "The precursor's carbon has no sink in the model's main runs, so any that stays shuts the face, and limits the growth by assumption. A lack of deposition by the precursor alone, or a window's upper end, is therefore no sign that it's stable. In the other limit, if its carbon can also become graphite with no barrier, which may be too easy, the precursor alone first goes on depositing at 425 °C in rev-vdW-DF2. Only bare C atoms and chains become graphite, so any other fragments can jam the face, and delay that by over 100 K. Each functional takes free Ni(tmeda)Cl2 at its own lowest spin, with 0 unpaired electrons in rev-vdW-DF2, but 2 in r²SCAN+rVV10 and 2 in RPBE. On the face they all began from rev-vdW-DF2's spin, so one that favours another may bind it too weakly, by up to several tenths of an eV. ", "rev-vdW-DF2": 0.0, "r²SCAN+rVV10": 0.0, "optB88-vdW": 0.0, "RPBE": 0.0}, {"member": "Ni₂Al₃(10-11)", "note": "As the precursor lands, a ligand already lets go of much of its hold on the metal, so its binding includes that, and its first barriers aren't those of the whole molecule. Whether a search finds such a form is partly chance, and can make similar precursors' binding differ by over 2 eV. The precursor's carbon has no sink in the model's main runs, so any that stays shuts the face, and limits the growth by assumption. A lack of deposition by the precursor alone, or a window's upper end, is therefore no sign that it's stable. In the other limit, if its carbon can also become graphite with no barrier, which may be too easy, the precursor alone still stops up to 650 °C in rev-vdW-DF2. Other residues, or fragments that don't reach bare C, can still shut the face, so that is no sign of stability either. Each functional takes free Ni(tmeda)Cl2 at its own lowest spin, with 0 unpaired electrons in rev-vdW-DF2, but 2 in r²SCAN+rVV10 and 2 in RPBE. On the face they all began from rev-vdW-DF2's spin, so one that favours another may bind it too weakly, by up to several tenths of an eV. At 200 °C in rev-vdW-DF2 the cycles don't settle, but swing, and their mean is given. Such swings need the model's uniform layer, and may not be real. In rev-vdW-DF2 at 200 °C a dose converts or removes nearly all of the main solid in the one layer within reach, so with a deeper reach it might go on. Near or below the simulated amounts of C*, DFT's layers rebuild the face or react, so their saturation is unsure, and a real face may go on reacting.", "rev-vdW-DF2": 0.0, "r²SCAN+rVV10": 0.0, "optB88-vdW": 0.0, "RPBE": 0.0}], "agreement": {"margin": 25.0, "all methods but RPBE": {"on_each_member's_sign": {"agree": 0, "disagree": 0, "too_close_to_tell": 3}, "on_each_pair's_order": {"agree": 0, "disagree": 0, "too_close_to_tell": 3}}, "all methods": {"on_each_member's_sign": {"agree": 0, "disagree": 0, "too_close_to_tell": 3}, "on_each_pair's_order": {"agree": 0, "disagree": 0, "too_close_to_tell": 3}}, "r²SCAN+rVV10 against rev-vdW-DF2": {"on_each_member's_sign": {"agree": 0, "disagree": 0, "too_close_to_tell": 3}, "on_each_pair's_order": {"agree": 0, "disagree": 0, "too_close_to_tell": 3}, "mean_difference": 0.0, "mean_absolute_difference_as_percent_of_the_mean_size": null, "mean_absolute_difference_in_changes_between_members_as_percent_of_their_mean_size": null}, "optB88-vdW against rev-vdW-DF2": {"on_each_member's_sign": {"agree": 0, "disagree": 0, "too_close_to_tell": 3}, "on_each_pair's_order": {"agree": 0, "disagree": 0, "too_close_to_tell": 3}, "mean_difference": 0.0, "mean_absolute_difference_as_percent_of_the_mean_size": null, "mean_absolute_difference_in_changes_between_members_as_percent_of_their_mean_size": null}, "RPBE against rev-vdW-DF2": {"on_each_member's_sign": {"agree": 0, "disagree": 0, "too_close_to_tell": 3}, "on_each_pair's_order": {"agree": 0, "disagree": 0, "too_close_to_tell": 3}, "mean_difference": 0.0, "mean_absolute_difference_as_percent_of_the_mean_size": null, "mean_absolute_difference_in_changes_between_members_as_percent_of_their_mean_size": null}}}]}